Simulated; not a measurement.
{"step": "Ni(CH2CHCH2)(Cp)* → Ni(CH2CCH2)(Cp)* + H*", "covered_by": "N(CH3)2*, 3 in the cell, or 2.9 a nm²", "abbreviations": {"Cp": "cyclopentadienyl, C5H5"}, "face": "δ-Ni₂Si(100)", "about": "Part of a network of reactions for the thermal atomic layer deposition of Ni2Si on itself. The slab was cut from the crystal at rev-vdW-DF2's lattice (a = 5.016, b = 3.715, c = 7.040 Å), and is 6.9 Å thick, with its lowest 44% of atoms held and Ni outermost. In rev-vdW-DF2 it had the lowest surface energy, by only 1 to 3%, of 57 endings of 9 low-index faces that aren't polar, each in its smallest cell, at chemical potentials midway between those of the film's equilibria with its two neighbouring solids. In rev-vdW-DF2's tests of this slab with Cl, CO and an adatom, a finer k-mesh than the energies' moved an energy of adsorption by up to 0.007 eV (0.5%), a wider cell (where the site was the same) by 0.009 eV (0.7%), and more held layers by 0.07 eV (5.0%), where the percentages are of those energies' mean size. The film is taken to be this form of the crystal, though it may grow in another, or be amorphous.", "method": "Plane-wave PAW DFT in our DFT code. rev-vdW-DF2 made the structures and vibrations, from starts that learned potentials proposed, and r²SCAN+rVV10, optB88-vdW and RPBE are single points on those structures. optB88-vdW is close kin to rev-vdW-DF2, so their agreement shows little. RPBE has no dispersion, so it binds large fragments too weakly, to the slab and to each other. A star marks what is adsorbed. Energies are electronic, with no zero-point energy unless they say so. PET-MAD ran with D3 dispersion. The slab is Ni48Si24, with its lowest 32 atoms held, in a cell of 1.05 nm² by 25 Å, with a dipole correction. Its k-mesh is 2×2 shifted for structures and 3×3 for energies, which are extrapolated from a Gaussian smearing of 0.2 eV. Each energy had a search for lower electronic states. rev-vdW-DF2's also tested for a magnet, and the other methods have spin only where it found one. In a bond or a structure the slab's atoms are marked (s) and the layer's (l), and z is from the slab's highest atom under the layer alone. Atoms count as bonded within 1.22 times the sum of their covalent radii plus 0.1 Å, and hollows of different stacking aren't told apart. Wavenumbers are with the slab held still, so by the reduced mass the stretch of a bond to one of its atoms is too low, by up to about half where that atom is much the lighter. The layer is held still too, so the stretch of a heavy atom's bond to one of its light atoms can be several times too low. The layer's copies are spectators, and whatever the equation names is added to them. Every structure has that same count, which stay whole on the slab but are arranged anew, and its energy is taken against the layer alone, as its own search arranged it, which needn't be the lowest way. What is added can squeeze the spectators into the rest of a small cell, which can cost more than on a wide face at this coverage. Only a metal atom that is added, bare or in a complex, may bond to spectators, and not if one of its ligands is their like. Any other bond to one counts as another species, and so as another step. Whether such a layer would form, or last at a process's temperature, isn't tested here. Each reactant and product is at its lowest found, in a cell of its own with the whole layer. But Ni(CH2CHCH2)(Cp)* was sought by landing the free molecule, so a lower form may lie behind a barrier. A path may pass through such a form, and the values still count from the given one.", "the_layer_alone_in_rev-vdW-DF2": {"copies_by_their_bonds": {"N to 1 Ni and 1 Si": 3}, "it_rebuilds_the_face": "It moves atoms of the slab by up to about 0.8 Å."}, "search": "The learned potential PET-MAD began 18 scans and 40 guesses with the bonds half made, tried tops in 112 further arrangements of the spectators, and refined the lowest. DFT tried 2 of its lowest paths, and a lower one may exist. Moves between sites, of the spectators too, are taken to be faster than the step.", "known_errors": ["Against 15 barriers of small molecules on Ru, Rh, Ir and NiAl, derived from measurements (three are those of functionals that match molecular beams, one of them RPBE), the mean absolute error was 0.41 eV (46% of the mean size) in rev-vdW-DF2, 0.50 (55%) in r²SCAN+rVV10, 0.35 (39%) in optB88-vdW and 0.16 (18%) in RPBE. On average rev-vdW-DF2 put the 7 from the gas 0.56 eV (77%) too low, the 5 splittings on the surface 0.29 eV (31%) too low and the 3 recombinations 0.28 eV (22%) too high. In rev-vdW-DF2, 29 differences between them of over 0.2 eV (0.87 on average) were 58% off, and 86% had the right sign. So rev-vdW-DF2 missed our pass mark (0.2 eV and 25%, with differences under 50% off and 85% right in sign). RPBE met it. Trends between faces are barely tested. No measured case had a halogen, a precursor or a large ligand, or was on Mo or a silicide.", "In all 26 whole reactions that were checked against tabulated enthalpies (of metal halides, carbonyls and RuO₄), all four methods put the way from the gaseous precursor to the film too far uphill, by a mean 1.6 to 1.9 eV a molecule (47% to 57% of the mean size). Their spread doesn't show this error, and how it's shared among the steps is unknown.", "That check is of clean faces. Among spectators only two values were checked, water's binding among O on Ru and CO's barrier to burning among O on Rh (with 0.44 of a layer, against the measured 0.5), and the mean absolute error was 0.18 eV (20% of the mean size) in rev-vdW-DF2, 0.33 (37%) in r²SCAN+rVV10, 0.18 (21%) in optB88-vdW and 0.27 (30%) in RPBE. These are too few for a pass.", "A lower arrangement may exist. A fragment that is no step's reactant has seldom had such a start.", "Of 161 random states and tops on covered faces, a search twice as long from another seed found one lower by over 0.1 eV for 29 (18%), by 1.12 eV at most, and only a higher one for 25. It found one for 1 of the 2 that had none.", "In 14 random cases with no spin in the narrower cells, VASP's r²SCAN+rVV10 gave the saddles' heights over their two ends within 0.008 eV of this program's on average (1.0% of their mean size), and 0.04 eV at worst."], "outcome": "The top is a saddle that was converged on DFT's forces, with a negative curvature along its mode. DFT relaxations from its two sides gave the structures before and after it. Those could stop at 0.05 eV/Å, so either may be a shelf and no true minimum.", "top_above_the_reactants_eV": {"covered": {"rev-vdW-DF2": 1.1, "r²SCAN+rVV10": 1.04, "optB88-vdW": 1.2, "RPBE": 1.28, "range": "0.24 eV, 21% of their mean size (0.16 eV without RPBE)"}, "clean": {"rev-vdW-DF2": 1.51, "r²SCAN+rVV10": 1.52, "optB88-vdW": 1.65, "RPBE": 1.68}}, "top_above_the_free_molecule_eV": {"covered": {"rev-vdW-DF2": -0.23, "r²SCAN+rVV10": -0.56, "optB88-vdW": 0.0, "RPBE": 2.77, "range": "3.33 eV, 374% of their mean size (0.56 eV without RPBE)", "signs": "differ, but only by RPBE's"}, "clean": {"rev-vdW-DF2": -1.75, "r²SCAN+rVV10": -2.04, "optB88-vdW": -1.45, "RPBE": 0.39}}, "rise_of_the_top_from_the_clean_face_eV": {"rev-vdW-DF2": 1.52, "r²SCAN+rVV10": 1.48, "optB88-vdW": 1.45, "RPBE": 2.38, "range": "0.93 eV, 54% of their mean size (0.07 eV without RPBE)", "signs": "agree"}, "entrance": "PET-MAD pressed the molecule through the layer onto the slab and lifted it off in several ways, and DFT relaxed only the highest point of the lowest one or two, with the height of its centre held and springs that keep its bonds from stretching far, which can raise it. A point whose layer then moved by over 0.8 Å is passed over, so the easiest way in may be lower. It lay 5.7 Å from the slab, and at -0.21 eV against the free molecule in rev-vdW-DF2. So no clear barrier over the gas was seen, but the potential may hide one further in. The layer moved by up to 0.3 Å in that relaxation, so a point further in may lie higher.", "rates": {"about": "By transition-state theory, at kT/h over the highest in free energy of the top and the two sides, with no tunnelling, diffusion or count of equivalent paths. Where two fragments meet, a constant is per site, and is to be multiplied by both coverages. The adsorbate's atoms vibrate harmonically on a rigid slab, with imaginary modes and those under 50 cm⁻¹ raised to that, which understates the entropy of what is loosely bound. They leave out the layer's own vibrations and the entropy of its arrangements. The products apart have no energy here, so no rise to them is counted.", "°C": [200, 300, 400], "forward": {"rev-vdW-DF2_zero_point_change_to_the_top_eV": -0.19, "rev-vdW-DF2_prefactor_over_the_top_at_300_°C_per_s": "1.5e+13", "log10_rate_constant_per_s": {"rev-vdW-DF2": [3.3, 5.1, 6.4], "r²SCAN+rVV10": [4.0, 5.7, 6.9], "optB88-vdW": [2.3, 4.3, 5.7], "RPBE": [1.4, 3.6, 5.1], "range": [2.6, 2.1, 1.8], "range_without_RPBE": [1.7, 1.4, 1.2]}}, "from_the_gas": {"about": "Of an ideal gas that is trapped at every collision, and then either leaves or takes this step, on 15 sites a nm². It assumes a free way to where the path begins, which may be a ready hole in the layer, so the real chance may be orders of magnitude lower.", "collisions_per_site_and_s_at_10_Pa": [6300.0, 5700.0, 5300.0], "log10_chance_per_collision_if_the_way_in_is_free": {"rev-vdW-DF2": [-2.6, -3.2, -3.5], "r²SCAN+rVV10": [0.0, -0.4, -1.1], "optB88-vdW": [-5.0, -5.1, -5.2], "RPBE": [-34.5, -29.5, -26.0], "range": [34.5, 29.1, 24.9], "range_without_RPBE": [5.0, 4.7, 4.1]}}}, "in_rev-vdW-DF2": {"apart": {"Ni(CH2CHCH2)(Cp)*": "Ni to 4 Ni and 2 Si; C to 2 Ni; C to 1 Ni (×5)"}, "along_the_path": {"before": {"eV_against_the_top_on_the_structures_mesh": -0.96, "parting_C5–H6_Å": 1.09, "bonded": "Ni to 3 Ni and 2 Si; C to 1 Ni (×5)"}, "top": {"eV_against_the_top_on_the_structures_mesh": 0.0, "parting_C5–H6_Å": 1.83, "bonded": "Ni to 3 Ni and 2 Si; C to 1 Ni (×4); C to 2 Ni; H to 1 Ni"}, "after": {"eV_against_the_top_on_the_structures_mesh": -0.37, "parting_C5–H6_Å": 2.88, "bonded": "Ni to 2 Ni and 2 Si; C to 1 Ni (×4); C to 2 Ni; H to 3 Ni and 1 Si"}}, "at_the_top": {"bonds_to_the_slab_Å": {"Ni1–Si(s)": [2.37, 2.39], "Ni1–Ni(s)": [2.57, 2.64, 2.73], "C2–Ni(s)": [2.08], "C5–Ni(s)": [1.93, 2.07], "H6–Ni(s)": [1.46], "C10–Ni(s)": [2.09], "C16–Ni(s)": [2.09], "C18–Ni(s)": [2.17]}, "own_bonds_Å": {"C2–C5": 1.39, "Ni1–C7": 2.05, "C5–C7": 1.45, "Ni1–C12": 2.12, "C10–C12": 1.47, "Ni1–C14": 2.17, "C12–C14": 1.42, "C14–C16": 1.46, "C10–C18": 1.48, "C16–C18": 1.41}, "bader_charge_e": -0.65, "bader_charges_e": {"Ni1": 0.21, "C2": -0.13, "C5": -0.23, "C7": -0.16, "C10": -0.14, "C12": -0.12, "C14": -0.1, "C16": -0.14, "C18": -0.11}, "work_function_eV": {"the_layer_alone": 3.64, "with_it": 3.61}, "wavenumbers_cm-1": "505i 108 126 141 164 173 193 214 245 249 281 288 331 350 367 395 470 520 540 574 616 646 696 699 724 760 776 830 839 860 928 932 939 984 1016 1021 1058 1074 1093 1226 1256 1330 1338 1348 1392 1404 1451 2054 2907 2976 2982 2989 3056 3086 3092 3135 3141", "to_the_nearest_spectators_Å": ["H6–C(l) 2.26", "H9–N(l) 2.29", "C2–N(l) 2.98"], "structure_Å": "Ni1 0.00 0.00 0.48; C2 -0.37 -3.76 2.03; H3 -0.90 -3.84 2.99; H4 0.47 -4.46 1.89; C5 -0.52 -2.60 1.27; H6 1.16 -2.54 0.54; C7 -1.03 -1.31 1.68; H8 -0.87 -1.06 2.74; H9 -2.05 -1.10 1.35; C10 1.28 2.46 1.79; H11 1.03 3.38 2.34; C12 0.49 1.27 2.11; H13 -0.51 1.32 2.56; C14 1.35 0.14 2.17; H15 1.14 -0.81 2.66; C16 2.72 0.60 1.95; H17 3.60 0.01 2.23; C18 2.68 2.00 1.77; H19 3.54 2.65 1.91; Ni(s) -0.45 -0.49 -2.00; Ni(s) 1.21 1.35 -1.55; Si(s) 1.78 -0.77 -0.87; Si(s) -0.94 1.77 -0.83; Ni(s) 0.16 -2.44 -0.53; Ni(s) -1.44 -4.17 0.29; Ni(s) 0.68 3.25 -0.05; Ni(s) 3.21 0.93 -0.05; C(l) 3.05 -2.81 1.74; N(l) -4.27 -1.08 1.89; N(l) -2.45 -5.70 1.14"}}, "notes": ["Ni(CH2CHCH2)(Cp)* is bound differently on the clean face (Ni to 3 Ni and 2 Si; C to 2 Ni; C to 1 Ni (×5)), so the two faces' values are of unlike states.", "In RPBE the reactant lies above the free molecule at this structure, so barriers and rates from that state mean little there."], "doubts": ["Some of these results are doubtful; see the notes after them."], "notes_on_the_results": {"doubts": ["Ni(CH2CHCH2)(Cp)* has a ring that lies on the surface, and holds its Ni by only one carbon, so it's well on the way to splitting.", "Ni(CH2CHCH2)(Cp)* on the clean face has a ring that lies on the slab, and holds its Ni by only one carbon, so it's well on the way to splitting."]}, "run_times": ["a search for a fragment's layers with the learned potential PET-MAD (144 atoms): 4,009 s on 16 vCPUs (AMD EPYC).", "anneals by molecular dynamics, and relaxations with a learned potential, and not DFT (99 atoms): 68 s on one shared H100.", "relaxations with a learned potential, and not DFT (99 atoms): 1 s on one shared H100.", "rev-vdW-DF2 relaxation of a slab in our DFT code, 5 runs (99 atoms): 47 to 310 s each on 16 vCPUs (AMD EPYC).", "rev-vdW-DF2 single point on a slab in our DFT code, with a search for lower electronic states, 3 runs (99 to 118 atoms): 27 to 911 s each on 16 vCPUs (AMD EPYC, Intel Xeon).", "a search for a fragment's poses with the learned potential PET-MAD (91 atoms): 1,487 s on 16 vCPUs (AMD EPYC).", "a search for a step's saddles with the learned potential PET-MAD, 2 runs (91 to 118 atoms): 1,680 to 3,772 s each on 16 vCPUs (AMD EPYC, Intel Xeon).", "a search for a fragment's poses among spectators with the learned potential PET-MAD (118 atoms): 2,379 s on 16 vCPUs (AMD EPYC).", "rev-vdW-DF2 search for a saddle and its ends in our DFT code, with the learned potential PET-MAD choosing the steps (118 atoms): 2,215 s on 16 vCPUs (Intel Xeon).", "r²SCAN+rVV10 single point on a slab in our DFT code, with a search for lower electronic states, 2 runs (99 to 118 atoms): 137 to 293 s each on 16 vCPUs (AMD EPYC, Intel Xeon).", "optB88-vdW single point on a slab in our DFT code, with a search for lower electronic states, 2 runs (99 to 118 atoms): 55 to 89 s each on 16 vCPUs (AMD EPYC, Intel Xeon).", "RPBE single point on a slab in our DFT code, with a search for lower electronic states, 2 runs (99 to 118 atoms): 34 to 137 s each on 16 vCPUs (AMD EPYC, Intel Xeon).", "rev-vdW-DF2 force constants of an adsorbate by finite differences in our DFT code, 4 runs (118 atoms): 463 to 1,663 s each on 16 vCPUs (AMD EPYC, Intel Xeon)."]}